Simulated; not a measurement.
{"series": "Core levels after adsorption of compounds of B on bare CoSi₂(111), ending in a Si–Co–Si trilayer", "what_changes": "the ligands", "about": "These values are gathered from the members' own records, and the series may have further members that aren't given here. A pair of members is compared in the methods that have both. The methods disagree on it if two put it in opposite orders, each by more than any stated margin, and it's otherwise too close to tell if one is within that margin. Signs are counted likewise. A percentage is null where the mean size is within the margin. Agreement between methods doesn't show that they're right.", "quantities": [{"quantity": "B 1s binding energy from the Fermi level, in eV", "methods_and_checks": ["Plane-wave PAW DFT in VASP 6.6.1, as the difference of total energies with and without a core hole, corrected on a surface for the hole's periodic images. Each functional takes the same structure, which r²SCAN+rVV10 in our DFT code relaxed, mostly from a learned potential's proposal. Each element's binding energies are tied to one measured line, so the functionals' agreement on their size shows little, and it's their changes between members that test them. The runs have a frozen core, and on our test molecules r²SCAN's 2p shifts of Al, Si, P and S were on average 6 to 7% larger than all-electron PySCF's, by up to 0.6 eV, and some metals' were off by as large a share or more. A small shift whose initial- and final-state parts nearly cancel can be off by a larger one. A member with unlike atoms of an element gives the sort that its note names. Unless the quantity names an element, that atom can be of another element from one member to the next, as the one that binds comes first. Outside metals each face has its own zero, its vacuum level, so a change of binding energy between faces includes that of their potentials, and spectra wouldn't show it as it stands. Members can differ in their site and coverage, and their own records have the known errors."], "members": [{"member": "BH3", "note": "1s of B in BH3, bonded to 3 H, and to Si and Co of the surface; its sort is unchecked against measurements", "r²SCAN": 187.16, "RPBE": 187.6, "PBEsol": 187.54}, {"member": "BCl3", "note": "1s of B in BCl3, bonded to 3 Cl, and to Co of the surface; its sort is unchecked against measurements", "r²SCAN": 191.85, "RPBE": 192.1, "PBEsol": 192.07}], "agreement": {"margin": 0.1, "all methods": {"on_each_member's_sign": {"agree": 2, "disagree": 0}, "on_each_pair's_order": {"agree": 1, "disagree": 0}}, "RPBE against r²SCAN": {"on_each_member's_sign": {"agree": 2, "disagree": 0}, "on_each_pair's_order": {"agree": 1, "disagree": 0}, "mean_difference": 0.345, "mean_absolute_difference_as_percent_of_the_mean_size": 0.2, "mean_absolute_difference_in_changes_between_members_as_percent_of_their_mean_size": 4.1}, "PBEsol against r²SCAN": {"on_each_member's_sign": {"agree": 2, "disagree": 0}, "on_each_pair's_order": {"agree": 1, "disagree": 0}, "mean_difference": 0.3, "mean_absolute_difference_as_percent_of_the_mean_size": 0.2, "mean_absolute_difference_in_changes_between_members_as_percent_of_their_mean_size": 3.4}}}, {"quantity": "shift of the named atom's line from the free molecule's, in eV", "methods_and_checks": ["Plane-wave PAW DFT in VASP 6.6.1, as the difference of total energies with and without a core hole, corrected on a surface for the hole's periodic images. Each functional takes the same structure, which r²SCAN+rVV10 in our DFT code relaxed, mostly from a learned potential's proposal. Each element's binding energies are tied to one measured line, so the functionals' agreement on their size shows little, and it's their changes between members that test them. The runs have a frozen core, and on our test molecules r²SCAN's 2p shifts of Al, Si, P and S were on average 6 to 7% larger than all-electron PySCF's, by up to 0.6 eV, and some metals' were off by as large a share or more. A small shift whose initial- and final-state parts nearly cancel can be off by a larger one. A member with unlike atoms of an element gives the sort that its note names. Unless the quantity names an element, that atom can be of another element from one member to the next, as the one that binds comes first. Outside metals each face has its own zero, its vacuum level, so a change of binding energy between faces includes that of their potentials, and spectra wouldn't show it as it stands. Members can differ in their site and coverage, and their own records have the known errors."], "members": [{"member": "BH3", "note": "1s of B in BH3, bonded to 3 H, and to Si and Co of the surface; counted from free BH3's B bonded to 3 H; its sort is unchecked against measurements", "r²SCAN": -5.39, "RPBE": -5.56, "PBEsol": -5.45}, {"member": "BCl3", "note": "1s of B in BCl3, bonded to 3 Cl, and to Co of the surface; counted from free BCl3's B bonded to 3 Cl; its sort is unchecked against measurements", "r²SCAN": -2.84, "RPBE": -2.82, "PBEsol": -2.71}], "agreement": {"margin": 0.1, "all methods": {"on_each_member's_sign": {"agree": 2, "disagree": 0}, "on_each_pair's_order": {"agree": 1, "disagree": 0}}, "RPBE against r²SCAN": {"on_each_member's_sign": {"agree": 2, "disagree": 0}, "on_each_pair's_order": {"agree": 1, "disagree": 0}, "mean_difference": -0.075, "mean_absolute_difference_as_percent_of_the_mean_size": 2.3, "mean_absolute_difference_in_changes_between_members_as_percent_of_their_mean_size": 7.5}, "PBEsol against r²SCAN": {"on_each_member's_sign": {"agree": 2, "disagree": 0}, "on_each_pair's_order": {"agree": 1, "disagree": 0}, "mean_difference": 0.035, "mean_absolute_difference_as_percent_of_the_mean_size": 2.3, "mean_absolute_difference_in_changes_between_members_as_percent_of_their_mean_size": 7.5}}}, {"quantity": "shift from the substrate's own line, of a surface atom that the species has changed, in eV", "methods_and_checks": ["Plane-wave PAW DFT in VASP 6.6.1, as the difference of total energies with and without a core hole, corrected on a surface for the hole's periodic images. Each functional takes the same structure, which r²SCAN+rVV10 in our DFT code relaxed, mostly from a learned potential's proposal. Each element's binding energies are tied to one measured line, so the functionals' agreement on their size shows little, and it's their changes between members that test them. The runs have a frozen core, and on our test molecules r²SCAN's 2p shifts of Al, Si, P and S were on average 6 to 7% larger than all-electron PySCF's, by up to 0.6 eV, and some metals' were off by as large a share or more. A small shift whose initial- and final-state parts nearly cancel can be off by a larger one. A member with unlike atoms of an element gives the sort that its note names. Unless the quantity names an element, that atom can be of another element from one member to the next, as the one that binds comes first. Outside metals each face has its own zero, its vacuum level, so a change of binding energy between faces includes that of their potentials, and spectra wouldn't show it as it stands. Members can differ in their site and coverage, and their own records have the known errors."], "members": [{"member": "BH3", "note": "2p3/2 of surface Co bonded to H and 7 Si, and to B of the species; its sort is unchecked against measurements", "r²SCAN": -0.07, "RPBE": -0.08, "PBEsol": -0.07}, {"member": "BCl3", "note": "2p3/2 of surface Co bonded to 7 Si, and to B of the species; its sort is unchecked against measurements", "r²SCAN": 0.39, "RPBE": 0.35, "PBEsol": 0.34}], "agreement": {"margin": 0.1, "all methods": {"on_each_member's_sign": {"agree": 1, "disagree": 0, "too_close_to_tell": 1}, "on_each_pair's_order": {"agree": 1, "disagree": 0}}, "RPBE against r²SCAN": {"on_each_member's_sign": {"agree": 1, "disagree": 0, "too_close_to_tell": 1}, "on_each_pair's_order": {"agree": 1, "disagree": 0}, "mean_difference": -0.025, "mean_absolute_difference_as_percent_of_the_mean_size": 10.9, "mean_absolute_difference_in_changes_between_members_as_percent_of_their_mean_size": 6.5}, "PBEsol against r²SCAN": {"on_each_member's_sign": {"agree": 1, "disagree": 0, "too_close_to_tell": 1}, "on_each_pair's_order": {"agree": 1, "disagree": 0}, "mean_difference": -0.025, "mean_absolute_difference_as_percent_of_the_mean_size": 10.9, "mean_absolute_difference_in_changes_between_members_as_percent_of_their_mean_size": 10.9}}}]}